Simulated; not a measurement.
{"formula": "FeTe2O5Br", "space_group": "P2_1/c", "property": "relaxed structure and ground state", "method": {"name": "B3LYP", "program": "dft", "in_general": "The crystal is relaxed with density functional theory in a plane-wave PAW code, using B3LYP, a hybrid functional that was fitted to molecules, with a fifth of exact exchange, with spin. DFT starts from a learned potential's guess (PET-MAD or PET-OMat) where that lies near the starting structure, and from the starting structure too where the guess goes far. A few collinear magnetic orders are tried wherever a moment survives, and the relaxation keeps the starting symmetry unless such an order lowers it. All this is at 0 K, for perfectly ordered crystals, without zero-point energy, spin–orbit coupling, a Hubbard U or long-range dispersion forces. Here r²SCAN relaxes each crystal first and searches its magnetic orders. B3LYP then relaxes it again on a coarser k-mesh, and its energy is corrected to the usual mesh by the change that r²SCAN shows between the two. In HSE06, where we tested it, that leaves an error of about 2 meV per atom in an insulator, and up to 20 in a metal. Where both functionals give a crystal no moments and a gap of over 0.15 eV, and r²SCAN shows that the coarser mesh displaces its structure, that is corrected in the same way."}, "values": {"volume_Å3_per_atom": 18.42, "density_g_per_cm3": 4.72, "formation_energy_eV_per_atom": -1.109, "band_gap_eV": 2.88, "least_direct_gap_eV": 2.88, "magnetic_order": "ferrimagnetic", "net_spin_moment_μB_per_formula_unit": 0.0, "largest_atomic_spin_moment_μB": 3.91}, "structure": {"cell": {"a": 13.903, "b": 6.702, "c": 14.893, "beta": 107.1}, "sites": [["Fe", "4e", 0.0584, 0.2016, 0.1436], ["Fe", "4e", 0.1153, 0.004, 0.4726], ["Te", "4e", 0.1045, 0.6868, 0.2074], ["Te", "4e", 0.1878, 0.515, 0.5117], ["Te", "4e", 0.2687, 0.2148, 0.3508], ["Te", "4e", 0.3549, 0.0307, 0.6249], ["Br", "4e", 0.3687, 0.6228, 0.7742], ["Br", "4e", 0.4349, 0.7264, 0.043], ["O", "4e", 0.0048, 0.2285, 0.2472], ["O", "4e", 0.0331, 0.5112, 0.1045], ["O", "4e", 0.0855, 0.7037, 0.4504], ["O", "4e", 0.0899, 0.578, 0.6356], ["O", "4e", 0.1105, 0.2159, 0.0201], ["O", "4e", 0.1821, 0.0261, 0.3793], ["O", "4e", 0.1966, 0.2277, 0.7252], ["O", "4e", 0.2008, 0.0523, 0.89], ["O", "4e", 0.2252, 0.5838, 0.082], ["O", "4e", 0.3328, 0.2346, 0.5388]], "relaxed_in": "B3LYP", "starting_structure": "a measured one from the Crystallography Open Database", "before_relaxation": {"space_group": "P2_1/c", "cell": {"a": 13.396, "b": 6.597, "c": 14.29, "beta": 108.12}, "sites": [["Fe", "4e", 0.0621, 0.2052, 0.1437], ["Fe", "4e", 0.1178, 0.0015, 0.4757], ["Te", "4e", 0.1083, 0.6904, 0.2137], ["Te", "4e", 0.197, 0.5167, 0.5191], ["Te", "4e", 0.2802, 0.2119, 0.3582], ["Te", "4e", 0.3624, 0.0342, 0.6384], ["Br", "4e", 0.3824, 0.6451, 0.7782], ["Br", "4e", 0.4348, 0.7174, 0.0434], ["O", "4e", 0.0119, 0.2437, 0.2538], ["O", "4e", 0.037, 0.5127, 0.1031], ["O", "4e", 0.089, 0.7015, 0.4479], ["O", "4e", 0.0973, 0.5774, 0.6362], ["O", "4e", 0.111, 0.2134, 0.0186], ["O", "4e", 0.1872, 0.0172, 0.3778], ["O", "4e", 0.2097, 0.2294, 0.7245], ["O", "4e", 0.2108, 0.0527, 0.8921], ["O", "4e", 0.2281, 0.5882, 0.0908], ["O", "4e", 0.3348, 0.2381, 0.545]]}}, "measured": ["Measured at 291 K: a = 13.396 Å, b = 6.597 Å, c = 14.290 Å and β = 108.12° (Becker et al., Journal of the American Chemical Society, 2006; COD 4101394). The relaxed volume is 10.5% larger. In the measured cell, the relaxed fractional coordinates put every atom within 0.23 Å of its measured place."], "notes_on_the_results": {"notes": ["Relaxed FeTe₂O₅Br: space group P2_1/c, 72 atoms in the primitive cell, 18.42 Å³ per atom, 4.72 g/cm³", "Neighbours: Fe1 has 6 O at 1.91 to 2.17 Å [FeO₆ octahedron, uneven bonds, angles 76 to 107°]. Fe2 has 6 O (5 at 1.89 to 2.06 and 1 at 2.55 Å) [FeO₆ octahedron, uneven bonds, angles 72 to 105°]. Te1 and Te2 have 3 O at 1.86 to 1.96 Å [TeO₃ trigonal pyramid]. Te3 has 3 O (2 at 1.88 and 1 at 2.00 Å) and 1 Br at 3.05 Å [TeO₃ trigonal pyramid]. Te4 has 2 O at 1.84 and 1.89 Å (97° apart) and 1 Br at 2.55 Å [TeO₂Br trigonal pyramid]. Br1 has 1 Te at 3.05 Å. Br2 has 1 Te at 2.55 Å. O1, O4, O6, O7 and O9 have 1 Te at 1.86 to 1.89 Å and 1 Fe at 1.89 to 2.00 Å (Te–O–Fe 126 to 147°). O2 has 1 Te at 1.96 Å and 3 Fe (1 at 2.05, 1 at 2.16 and 1 at 2.55 Å). O3 and O5 have 1 Te at 1.91 to 1.92 Å and 2 Fe at 2.01 to 2.17 Å. O8 has 2 Te at 1.93 and 2.00 Å (130° apart). O10 has 1 Te at 1.84 Å. The shortest Fe–Fe distance is 3.24 Å.", "The strongest bonds, judged by their lengths, form layers, and the shortest contact between those is Te–Br at 3.74 Å.", "Formation energy: −1.109 eV per atom, from ferromagnetic bcc Fe (space group Im-3m), trigonal Te (space group P3_121), solid Br₂ (space group Cmce) and O₂ molecules.", "Magnetism: undecided, since a doubled cell would be over our limit of 80 atoms, and so no order that alternates from cell to cell was tried. The results here are for the lowest order that was found without doubling the cell, which is ferrimagnetic, with no net moment. That doubt is from r²SCAN's search. Its opposed Fe moments are equal, as in an antiferromagnet, and it counts as ferrimagnetic only because no symmetry relates their sites. Spins are opposed in all of the Fe1–Fe2 pairs at 3.24 Å and in all at 3.49 Å. The moments within atomic spheres, whose radii are about 0.4 of each atom's shortest bond and so grow with it, are Fe1 3.91, Fe2 −3.87, O1 0.13, O4 0.12, O5 −0.03, O6 −0.16, O7 0.09, O9 −0.11 μB. r²SCAN searched the magnetic orders from 45 collinear starts, and its best with opposed spins was then relaxed in B3LYP, as were parallel spins. In B3LYP it lies 16.1 meV per Fe below them. In r²SCAN itself, the best order with opposed spins lies 25 meV per Fe below parallel spins.", "r²SCAN had relaxed the crystal to 17.07 Å³ per atom.", "Band gap (B3LYP): 2.88 eV, direct, at the zone-boundary point k = (0.5, 0, 0). Both edges belong to the spin of the positive moments. The valence bands are as high at Γ, to within 0.01 eV. On this structure r²SCAN's gap is 1.55 eV, from a point near k = (0, 0.2, 0) to the zone-boundary point k = (0.5, 0, 0), and its least direct gap within one spin is 1.56 eV. Here k is in the reciprocal axes of the conventional cell."]}, "run_times": {"this_calculation": ["The learned potential PET-OMat, first guess at the structure, which DFT may not use (72 atoms): 17 s on 4 vCPUs (AMD EPYC).", "r²SCAN single point, 50 runs (72 atoms): from 11 s (9 k-points, light settings) to 92 s (9 k-points, spin-polarised, light settings) on 16 vCPUs, summing to 36 min.", "r²SCAN relaxation, 6 runs (72 atoms, spin-polarised): from 92 s (36 k-points, 2 steps) to 5.3 min (12 k-points, 11 steps) on 16 vCPUs, summing to 17 min.", "B3LYP single point, 2 runs (72 atoms, 2 k-points, spin-polarised): 77 to 78 s each on 32 vCPUs (AMD EPYC).", "PBEsol+U single point, 2 runs (72 atoms, 4 k-points, spin-polarised): 13 to 18 s each on 16 vCPUs (AMD EPYC).", "B3LYP single point, 2 runs (72 atoms, 2 k-points, spin-polarised): 8.0 to 12 min each on 32 vCPUs (AMD EPYC).", "B3LYP relaxation, 2 runs (72 atoms, 2 k-points, spin-polarised, 11 steps): 3.9 to 5.6 min each on 32 vCPUs.", "r²SCAN single point with band energies, 3 runs (72 atoms, 36 k-points, spin-polarised): from 63 s (bands at 8 k-points) to 3.8 min (bands at 35 k-points) on 16 vCPUs, summing to 6.7 min.", "B3LYP single point with band energies (72 atoms, 4 k-points, bands at 3 k-points, spin-polarised): 4.3 min on 32 vCPUs (Intel Xeon).", "Together these used 35 vCPU-hours."]}}